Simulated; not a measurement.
{"material": "amorphous B₆₆N₂₅Si₉ at 2.382 g/cm³", "family": "covalent amorphous films", "design": {"base": "B", "second": "Si", "second_percent": 9, "third": "N", "third_percent": 25, "fourth": null, "fourth_percent": 0, "packing": 83}, "nominal_atomic_percent": {"B": 66.0, "N": 25.0, "Si": 9.0}, "method": "One cell of this glass, which learned potentials quenched from the melt and DFT then relaxed. One cell's values scatter about the glass's. Springs hindered gas molecules from forming while it was hot, and where there is Si they also hinder any O from bonding to C or H. The density is an input. So fast a quench leaves far more dangling bonds than a real film has, and the composition may really crystallise or unmix. VASP then calculated the cells in r²SCAN+rVV10 at one k-point, without spin. A cell counts as relaxed if no force is over 0.15 eV/Å. A learned potential proposes how the ions follow a strain or a field, and directions in which it slides are pinned. That can leave one cell's modulus a fifth too high. The moduli are Voigt's averages, an upper bound. Neighbours are counted within 0.4 Å of the sum of their covalent radii but not across four-membered rings, and their means are over the atoms other than hydrogen. The mean bond length averages each kind of bond's median, and leaves out bonds to hydrogen. The formation energy is from the elements' crystals and molecules, whose runs had their own cutoff and k-meshes, with no correction. The electrons' responses are plain r²SCAN's. The spectrum is of independent electrons on a finer mesh, with the empty bands raised by HSE06's shift. The index is at 633 nm, from ε∞ in a finite field, with that spectrum's dispersion. A defect's absorption can pull a cell's index below √ε∞.", "check_against_measurements": {"summary": "Against measurements on deposited films, at their measured densities, this method's mean error, and its root-mean-square error in a change, were: Young's modulus 15% high and 31% (9 cases, and 4 with no value); index 31% high and 76% (10 cases, and 7 with no value); dielectric constant κ 4% low and 23% (13 cases, and 1 with no value). Over amorphous materials of all sorts, they were 1% high and 2% for 50 bond lengths, and 1% high and 13% for 53 coordination numbers. The index did no better than predicting no change. No formation energy or thermal conductivity was compared.", "properties": {"Young's modulus": {"bar": "missed, with an error in a change of 31%, against a bar of 22% and 143% for predicting no change", "least_change_taken_as_resolved": "37%"}, "dielectric constant κ": {"bar": "missed, with an error in a change of 23%, against a bar of 15% and 40% for predicting no change", "least_change_taken_as_resolved": "27%"}, "mean bond length": {"bar": "missed, with an error in a change of 2.7% among films, against a bar of 2% and 22% for predicting no change", "least_change_taken_as_resolved": "4%"}, "mean coordination number": {"bar": "missed, with an error in a change of 13% (15% among films), against a bar of 10% and 69% for predicting no change", "least_change_taken_as_resolved": "17%"}}, "failed": {"refractive index": "an error in a change of 76%, against a bar of 3.5% and 18% for predicting no change"}}, "atoms_in_the_cell": {"B": 67, "N": 25, "Si": 9}, "density_g_per_cm3": 2.382, "youngs_modulus_gpa": 229.424, "mean_coordination": 4.356, "mean_bond_length_angstrom": 1.726, "formation_energy_ev_per_atom": -0.214, "pressure_gpa": 0.309, "bulk_modulus_gpa": 150.432, "shear_modulus_gpa": 92.078, "hse06_gap_between_levels_at_gamma_ev": 0.771, "failures": ["It gave no response to a field. Its Born charges missed their sum rule by over 0.1 e an atom, as a stalled run's can, and it is left out."], "structure_from_the_learned_potential": {"cubic_cell_side_angstrom": 9.744, "positions_angstrom": {"B": [[6.665, 6.575, 0.425], [0.064, 4.706, 5.744], [2.422, 5.171, 7.232], [4.601, 2.498, 4.824], [2.372, 5.681, 1.556], [7.89, 0.63, 4.999], [1.481, 6.001, 0.12], [8.388, 6.753, 1.254], [8.631, 2.702, 1.47], [5.884, 0.795, 6.803], [1.822, 8.408, 6.514], [1.933, 1.451, 8.212], [6.287, 7.714, 8.705], [8.22, 5.452, 9.664], [7.959, 3.685, 0.215], [4.501, 5.95, 2.144], [6.812, 3.854, 6.784], [8.985, 8.378, 0.322], [5.07, 3.798, 5.899], [7.551, 8.279, 1.257], [3.089, 0.844, 6.083], [5.648, 6.504, 7.624], [5.903, 8.914, 2.712], [5.891, 8.746, 5.197], [7.356, 9.178, 9.419], [2.836, 5.806, 8.9], [4.044, 0.172, 3.967], [0.369, 2.224, 0.76], [8.012, 8.04, 8.388], [1.788, 0.511, 3.099], [7.73, 0.601, 2.569], [2.153, 0.203, 9.705], [0.681, 5.323, 7.152], [0.369, 0.142, 0.344], [6.583, 4.841, 5.384], [5.268, 3.348, 7.558], [2.177, 7.576, 9.061], [2.875, 1.843, 9.708], [7.415, 4.554, 3.886], [7.523, 1.115, 0.062], [2.524, 4.063, 2.125], [4.393, 2.361, 9.025], [4.498, 6.739, 6.229], [0.429, 9.203, 4.889], [3.985, 5.985, 7.702], [4.216, 8.422, 6.439], [0.055, 5.434, 8.793], [5.899, 4.046, 3.15], [8.273, 3.873, 5.252], [6.93, 5.477, 7.068], [1.922, 2.775, 1.147], [8.182, 7.86, 5.226], [6.017, 8.305, 0.431], [3.915, 3.876, 3.045], [1.467, 2.904, 9.213], [6.164, 6.458, 5.811], [4.518, 5.191, 9.263], [7.931, 2.431, 6.346], [6.866, 2.573, 7.883], [3.742, 5.037, 6.274], [1.448, 1.061, 1.469], [0.339, 3.487, 4.706], [0.991, 9.732, 8.508], [1.539, 4.566, 8.639], [7.307, 6.398, 8.404], [9.653, 6.705, 0.127], [4.853, 5.438, 4.989]], "N": [[4.899, 2.909, 3.469], [5.313, 9.217, 3.986], [6.815, 7.628, 5.226], [2.732, 8.587, 0.158], [7.315, 8.958, 2.533], [8.749, 9.179, 5.122], [5.408, 9.244, 6.497], [5.465, 1.818, 7.866], [7.016, 1.217, 6.013], [8.004, 1.326, 3.76], [9.296, 1.987, 6.812], [5.132, 8.652, 1.538], [1.12, 0.655, 4.438], [5.409, 5.662, 0.827], [3.884, 1.256, 4.963], [4.798, 5.209, 3.386], [7.779, 2.381, 8.996], [4.799, 3.755, 8.925], [2.27, 1.767, 6.784], [3.043, 9.487, 3.032], [3.03, 9.17, 6.431], [1.271, 8.271, 7.921], [7.784, 1.424, 1.4], [1.137, 7.959, 5.325], [3.287, 6.721, 2.04]], "Si": [[0.915, 1.984, 5.697], [8.717, 5.899, 3.025], [9.607, 1.71, 8.492], [6.299, 4.075, 1.182], [9.564, 7.205, 7.739], [9.738, 6.613, 5.225], [8.605, 2.936, 3.438], [3.463, 8.391, 1.691], [0.933, 4.667, 3.303]]}}, "structure_relaxed_by_dft": {"cubic_cell_side_angstrom": 9.744, "positions_angstrom": {"B": [[6.491, 6.518, 0.357], [0.041, 4.819, 5.777], [2.458, 5.176, 7.28], [4.622, 2.542, 4.715], [2.364, 5.64, 1.57], [7.86, 0.626, 5.047], [1.472, 5.903, 0.143], [8.357, 6.69, 1.247], [8.578, 2.689, 1.553], [5.85, 0.847, 6.789], [1.828, 8.372, 6.446], [1.99, 1.405, 8.206], [6.244, 7.712, 8.678], [8.181, 5.399, 9.639], [8.194, 3.579, 0.134], [4.514, 5.979, 2.095], [6.795, 3.849, 6.727], [9.002, 8.332, 0.298], [5.032, 3.82, 5.834], [7.552, 8.26, 1.244], [3.087, 0.884, 6.0], [5.609, 6.515, 7.599], [5.9, 8.917, 2.709], [5.856, 8.8, 5.176], [7.304, 9.186, 9.42], [2.866, 5.78, 8.923], [4.021, 0.213, 3.903], [0.337, 2.341, 0.679], [7.956, 8.024, 8.368], [1.738, 0.51, 3.083], [7.743, 0.58, 2.585], [2.17, 0.175, 9.661], [0.721, 5.149, 7.21], [0.384, 0.029, 0.334], [6.493, 4.846, 5.343], [5.134, 3.412, 7.512], [2.228, 7.551, 9.034], [2.919, 1.821, 9.722], [7.505, 4.554, 3.999], [7.451, 1.144, 0.076], [2.587, 3.989, 2.118], [4.427, 2.354, 9.043], [4.466, 6.764, 6.195], [0.379, 9.212, 4.905], [3.974, 6.031, 7.708], [4.185, 8.469, 6.397], [0.092, 5.419, 8.784], [5.974, 4.148, 3.237], [8.336, 3.896, 5.35], [6.912, 5.467, 7.036], [1.923, 2.706, 1.144], [8.116, 7.907, 5.332], [6.008, 8.29, 0.442], [4.01, 3.86, 2.941], [1.532, 2.887, 9.204], [6.119, 6.481, 5.775], [4.454, 5.134, 9.441], [7.915, 2.454, 6.38], [6.752, 2.676, 7.937], [3.696, 5.136, 6.187], [1.338, 1.027, 1.468], [0.402, 3.54, 4.753], [1.03, 9.677, 8.481], [1.564, 4.535, 8.644], [7.209, 6.33, 8.416], [9.603, 6.64, 0.138], [4.799, 5.455, 4.933]], "N": [[5.05, 2.946, 3.348], [5.305, 9.278, 3.955], [6.756, 7.665, 5.216], [2.745, 8.548, 0.153], [7.325, 8.941, 2.523], [8.708, 9.207, 5.216], [5.367, 9.299, 6.465], [5.414, 1.865, 7.858], [7.011, 1.257, 6.046], [7.981, 1.3, 3.79], [9.277, 1.985, 6.857], [5.118, 8.617, 1.549], [1.063, 0.657, 4.442], [5.275, 5.758, 0.808], [3.844, 1.334, 4.85], [4.866, 5.24, 3.334], [7.576, 2.474, 9.083], [4.723, 3.769, 8.899], [2.303, 1.777, 6.776], [2.994, 9.487, 3.002], [2.991, 9.189, 6.314], [1.318, 8.205, 7.892], [7.793, 1.407, 1.417], [1.064, 7.937, 5.313], [3.234, 6.687, 2.102]], "Si": [[0.913, 1.983, 5.719], [8.909, 5.93, 2.989], [9.696, 1.588, 8.47], [7.389, 4.354, 1.862], [9.551, 7.225, 7.769], [9.597, 6.646, 5.153], [8.635, 2.861, 3.579], [3.443, 8.347, 1.716], [0.99, 4.445, 3.116]]}}, "run_times": ["melt and quenches on learned NEPs in LAMMPS, and an anneal on PET-MAD-S 1.6, 6 runs (99 to 101 atoms): 4,266 to 5,159 s each on 4 vCPUs (AMD EPYC, Intel Xeon).", "r²SCAN+rVV10 relaxation in VASP, 5 runs (99 to 101 atoms): 422 to 912 s each on 16 vCPUs (AMD EPYC, Intel Xeon).", "r²SCAN response to a field in VASP, 3 runs (99 to 101 atoms): 1,194 to 1,526 s each on 16 vCPUs (AMD EPYC).", "r²SCAN+rVV10 force constants in VASP, 2 runs (99 to 101 atoms): 439 to 562 s each on 16 vCPUs (AMD EPYC).", "r²SCAN+rVV10 elastic constants in VASP, 5 runs (99 to 101 atoms): 662 to 980 s each on 16 vCPUs (AMD EPYC, Intel Xeon).", "HSE06 levels in VASP, 3 runs (99 to 101 atoms): 66 to 72 s each on 16 vCPUs (AMD EPYC).", "r²SCAN optical spectrum in VASP, 3 runs (99 to 101 atoms): 270 to 364 s each on 16 vCPUs (AMD EPYC, Intel Xeon).", "a step, with no result: 4,136 s on 16 vCPUs (AMD EPYC)."]}